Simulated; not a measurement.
{"formula": "KMgH3", "space_group": "Pm-3m", "property": "phonon spectrum", "method": {"name": "harmonic phonons by finite displacements in r²SCAN", "program": "The DFT code for the forces and phonopy 4.13 for the interpolation, with our own scripts for the force constants and sums", "known_error": "In our tests of r²SCAN on insulators without moments, the highest optical frequency at Γ, without any longitudinal shift, was typically 1.3% from the measured one (91 crystals) and the entropy at 298 K 1.2% (62), with nine in ten within about 6 and 4%, but one soft polar mode was 30% too low."}, "notes": ["The force constants are from frozen waves at 14 distinct wavevectors, on a superlattice that is at least 22 Å across.", "The LO–TO splitting is from Born charges and ε∞ found by perturbation theory with r²SCAN.", "The optical frequencies at Γ are without the shift of the longitudinal modes.", "The sums over the modes are given whether or not the crystal survives to each temperature, and leave out anharmonicity and thermal expansion.", "An instability between the calculated wavevectors could be missed, as could a weak one to a uniform strain.", "The Debye temperature is that of a Debye spectrum with the same mean frequency, and can lie far from the usual one, which rests on the sound waves.", "The dispersion's lines are in the reciprocal axes of the conventional cell, and run from Γ up to the wave that doubles the primitive cell. A point with * is interpolated, which is least sure for the lowest branches, and can make a real mode imaginary. At ζ = 0 the longitudinal modes have their shift for that direction.", "The remaining notes are on the crystal's structure and ground state.", "The gap in r²SCAN is typically 20 to 30% too narrow, by our tests."], "caution": "The crystal's structure or ground state is in some doubt; see the notes after the results.", "values": {"has_imaginary_modes": false, "highest_frequency_cm-1": 1427, "optical_frequencies_at_gamma_cm-1": [194, 194, 194, 622, 622, 622, 683, 683, 683, 1207, 1207, 1207], "highest_longitudinal_frequency_at_gamma_cm-1": 1307, "frequencies_at_zone_boundary_cm-1": {"M": [126, 127, 127, 211, 280, 280, 468, 718, 718, 766, 766, 908, 982, 1174, 1378], "X": [129, 129, 161, 186, 186, 244, 662, 662, 702, 702, 713, 913, 1190, 1190, 1301], "R": [147, 147, 147, 302, 302, 302, 444, 444, 444, 869, 869, 869, 995, 995, 1427]}, "dispersion_cm-1": {"(ζ, 0, 0)": {"ζ = 0": [0, 0, 0, 194, 194, 196, 622, 622, 683, 683, 683, 914, 1207, 1207, 1307], "ζ = 1/8*": [50, 50, 66, 193, 193, 202, 628, 628, 686, 686, 688, 913, 1204, 1204, 1306], "ζ = 1/4": [92, 92, 118, 191, 191, 218, 642, 642, 692, 692, 699, 913, 1199, 1199, 1304], "ζ = 3/8*": [119, 119, 150, 188, 188, 236, 656, 656, 699, 699, 709, 913, 1193, 1193, 1302], "ζ = 1/2": [129, 129, 161, 186, 186, 244, 662, 662, 702, 702, 713, 913, 1190, 1190, 1301]}, "(ζ, ζ, 0)": {"ζ = 0": [0, 0, 0, 194, 194, 196, 622, 622, 683, 683, 683, 914, 1207, 1207, 1307], "ζ = 1/8*": [55, 69, 99, 193, 196, 206, 626, 634, 675, 688, 706, 912, 1186, 1202, 1318], "ζ = 1/4": [96, 114, 143, 195, 221, 233, 594, 667, 689, 700, 748, 908, 1124, 1191, 1343], "ζ = 3/8*": [120, 126, 135, 205, 264, 264, 518, 703, 713, 735, 766, 907, 1035, 1179, 1368], "ζ = 1/2": [126, 127, 127, 211, 280, 280, 468, 718, 718, 766, 766, 908, 982, 1174, 1378]}, "(ζ, ζ, ζ)": {"ζ = 0": [0, 0, 0, 194, 194, 196, 622, 622, 683, 683, 683, 914, 1207, 1207, 1307], "ζ = 1/8": [72, 72, 119, 192, 205, 205, 626, 626, 655, 715, 715, 911, 1183, 1183, 1329], "ζ = 1/4": [119, 119, 135, 233, 233, 247, 580, 603, 603, 789, 789, 899, 1115, 1115, 1376], "ζ = 3/8": [136, 141, 141, 271, 271, 292, 489, 523, 523, 850, 850, 880, 1031, 1031, 1413], "ζ = 1/2": [147, 147, 147, 302, 302, 302, 444, 444, 444, 869, 869, 869, 995, 995, 1427]}}, "density_of_states": {"bin_width_cm-1": 100, "percent_of_modes": [2, 21, 17, 0, 1, 5, 14, 9, 5, 5, 4, 8, 0, 6, 1]}, "mean_frequency_cm-1": 598, "mean_frequency_by_element_cm-1": {"K": 137, "Mg": 244, "H": 869}, "debye_temperature_of_the_mean_frequency_K": 1147, "widest_gap_cm-1": 142, "branch_groups": [{"branches": 3, "range_cm-1": [0, 161], "kinetic_energy_percent": {"K": 90}}, {"branches": 3, "range_cm-1": [186, 302], "kinetic_energy_percent": {"Mg": 87, "K": 10}}, {"branches": 6, "range_cm-1": [444, 914], "kinetic_energy_percent": {"H": 98}}, {"branches": 2, "range_cm-1": [982, 1207], "kinetic_energy_percent": {"H": 100}}, {"branches": 1, "range_cm-1": [1301, 1427], "kinetic_energy_percent": {"H": 99}}], "zero_point_energy_meV_per_atom": 111.2, "vibrational_free_energy_meV_per_atom": {"50 K": 111, "100 K": 110, "200 K": 103, "298 K": 91, "600 K": 27, "1000 K": -106}, "vibrational_entropy_J_per_K_mol_atoms": {"50 K": 0.8, "100 K": 3.6, "200 K": 9.2, "298 K": 14.1, "600 K": 26.2, "1000 K": 37.3}, "isochoric_heat_capacity_J_per_K_mol_atoms": {"50 K": 2.2, "100 K": 6.0, "200 K": 10.4, "298 K": 14.0, "600 K": 20.3, "1000 K": 23.0}, "isochoric_specific_heat_at_298_K_J_per_g_K": 1.05, "mean_on_site_force_constant_N_per_m": {"K": 48, "Mg": 106, "H": 49}, "rms_displacement_along_one_axis_at_298_K_Å": {"K": 0.111, "Mg": 0.092, "H": 0.161}, "rms_displacement_along_one_axis_at_0_K_Å": {"K": 0.058, "Mg": 0.057, "H": 0.147}}, "structure": {"cell": {"a": 3.992}, "sites": [["K", "1a", 0, 0, 0], ["Mg", "1b", 0.5, 0.5, 0.5], ["H", "3c", 0, 0.5, 0.5]], "relaxed_in": "r²SCAN", "starting_structure": "a measured one from the Crystallography Open Database"}, "ground_state": {"method": "r²SCAN", "program": "dft", "energy_above_hull_meV_per_atom": 0, "magnetic_order": "none"}, "notes_on_the_results": {"notes": ["The zone's boundary is listed only where a wave doubles the cell. The softest mode there has 100% of its kinetic energy on K. K moves furthest.", "The remaining notes are on the crystal's structure and ground state.", "Learned potentials relaxed some other structures of this formula and put them higher, and DFT didn't calculate them, so one may still be lower."]}, "run_times": {"this_property": ["r²SCAN single point, 5 runs (5 atoms, 8×8×8 k-mesh): 6 to 16 s each on 4 vCPUs (AMD EPYC), summing to 68 s.", "r²SCAN single point, 34 runs: from 7 s (10 atoms, 256 k-points) to 30 s (40 atoms, 64 k-points) on 16 vCPUs (AMD EPYC), summing to 8.7 min.", "r²SCAN DFPT permittivity and Born charges with their ground state (5 atoms, 128 k-points, further k-points of its own for the field's response): 6 s on 4 vCPUs (AMD EPYC).", "phonopy, phonon spectrum and thermal properties from given force constants (5 atoms): 2 s on 4 vCPUs (Intel Xeon).", "phonopy, phonon density of states from given force constants (5 atoms): 5 s on 4 vCPUs (Intel Xeon).", "phonopy, phonon dispersion from given force constants (5 atoms): 2 s on 4 vCPUs (Intel Xeon).", "Together these used 2.4 vCPU-hours."]}}